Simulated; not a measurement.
{"series": "Impurities in place of the oxide's cation in the middle of the oxide, in a stack of monoclinic HfO₂(010) between Mo(110) electrodes with 5.6 more O per nm², by the element", "what_changes": "the element", "about": "These values are gathered from the members' own records, and the series may have further members that aren't given here. A pair of members is compared in the methods that have both. The methods disagree on it if two put it in opposite orders, each by more than any stated margin, and it's otherwise too close to tell if one is within that margin. Signs are counted likewise. A percentage is null where the mean size is within the margin. Agreement between methods doesn't show that they're right.", "quantities": [{"quantity": "the formation energy at the electrode's Fermi level, with atoms from their elements, in eV", "methods_and_checks": ["Plane-wave PAW DFT, with waves that fade out about a cutoff of 510 eV and end at 561, a shifted 2×2×1 k-mesh and 0.2 eV of Gaussian smearing, extrapolated to none. The meta-GGA r²SCAN relaxed all the atoms, and so did the screened hybrid HSE06 for a defect that was put over 3.5 Å into the oxide. The other values, with the meta-GGA LAK's and the GGA PBEsol's, are single points on r²SCAN's structures. Each functional's last run had a search for lower electronic states, and a free spin unless a note says otherwise. A hybrid gives the oxide the widest gap of these, and is the least suited to the metal. Against 10 measured barriers for electrons, in stacks with stoichiometric interfaces, HSE06 was 1.34 eV off on average (42% of their size), mostly too low. That failed our check, as it did no better between like cases than predicting no change. Against 8 measured barriers for electrons, in stacks with oxidised interfaces, HSE06 was 0.80 eV off on average (25% of their size), mostly too low. That failed our check, as it did no better between like cases than predicting no change. A defect's shift of the barrier had the measured sign in 9 of 9 cases in HSE06, as a median over sites, though 7 of those medians were under 0.1 eV. No formation energy or size of a shift was checked. The cell is neutral, so any charge on the defect comes from the electrodes, whose Fermi level sets it. Every value is for this cell's 9.4 × 10¹³ defects per cm², with no correction to a lone defect. Inside the oxide that density favours smaller charges, lowers a positive defect's levels and raises a negative one's. No value has vibrations or temperature. The site lies 10.5 Å from the electrode's outer plane at interface 2, in the monoclinic HfO₂, where Hf161 had seven O."], "members": [{"member": "Al", "note": "Its charge state is −1 in HSE06, LAK and r²SCAN.", "HSE06": 2.43, "LAK": 2.27, "r²SCAN": 2.35}, {"member": "La", "note": "Its charge state is −1 in HSE06, LAK and r²SCAN.", "HSE06": 1.14, "LAK": 1.66, "r²SCAN": 1.23}, {"member": "Mg", "note": "Its charge state is −2 in HSE06, LAK and r²SCAN. In HSE06 the bonding also changed over 5 Å from the defect (Mo71–O77), which is particular to this model, and the bands' shifts include that dipole. By a continuum model that is good to about a factor of two, with a charge of −2 its periodic copies raise the formation energy by roughly 0.4 eV, against a lone defect's between the same electrodes.", "HSE06": 2.38, "LAK": 2.23, "r²SCAN": 2.26}, {"member": "Mo", "note": "Its charge state is −1 in HSE06 and 0 in r²SCAN. In HSE06 charge 0 is only 0.04 eV higher. In LAK charge 0 is only 0.03 eV higher.", "HSE06": 5.67, "LAK": 5.35, "r²SCAN": 5.81}, {"member": "Nb", "note": "Its charge state is 0 in HSE06.", "HSE06": 3.32, "LAK": 3.22, "r²SCAN": 3.47}, {"member": "Si", "note": "Its charge state is 0 in HSE06, LAK and r²SCAN.", "HSE06": 4.61, "LAK": 4.69, "r²SCAN": 4.7}, {"member": "Ti", "note": "Its charge state is −1 in HSE06.", "HSE06": 1.53, "LAK": 1.62, "r²SCAN": 1.79}, {"member": "Y", "note": "Its charge state is −1 in HSE06, LAK and r²SCAN.", "HSE06": -0.31, "LAK": -0.03, "r²SCAN": -0.29}], "agreement": {"margin": 0.05, "all methods": {"on_each_member's_sign": {"agree": 7, "disagree": 0, "too_close_to_tell": 1}, "on_each_pair's_order": {"agree": 26, "disagree": 0, "too_close_to_tell": 2}}, "LAK against HSE06": {"on_each_member's_sign": {"agree": 7, "disagree": 0, "too_close_to_tell": 1}, "on_each_pair's_order": {"agree": 26, "disagree": 0, "too_close_to_tell": 2}, "mean_difference": 0.03, "mean_absolute_difference_as_percent_of_the_mean_size": 7.9, "mean_absolute_difference_in_changes_between_members_as_percent_of_their_mean_size": 13.9}, "r²SCAN against HSE06": {"on_each_member's_sign": {"agree": 8, "disagree": 0}, "on_each_pair's_order": {"agree": 27, "disagree": 0, "too_close_to_tell": 1}, "mean_difference": 0.0687, "mean_absolute_difference_as_percent_of_the_mean_size": 4.4, "mean_absolute_difference_in_changes_between_members_as_percent_of_their_mean_size": 6.5}}}]}